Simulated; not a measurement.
{"formula": "TlLa2SbO7", "space_group": "Imma", "property": "refractive index and optical absorption", "method": {"name": "r²SCAN by independent particles, moved to HSE06's gap, without excitons, local fields, phonons or spin–orbit coupling", "program": "dft", "known_error": "In our tests on 54 crystals with direct gaps over 1.2 eV, it missed the refractive index measured below the gap by 3% on average, while Abbe numbers were about a quarter too high, and absorption near the edge was often only half the measured."}, "notes": ["If p, d or f levels of Tl and Sb form a band edge, spin–orbit coupling mixes them, which can brighten a weak or forbidden transition, though not one that parity forbids, and can shrink the spread between polarisations. r²SCAN misplaces the f levels of La, so the transitions from or to them are unreliable.", "The onsets share the error of HSE06's gap. In our tests on 31 oxides and halides of Zn, Cd, Ga, In, Ge, Sn or Sb, HSE06's gap was nearly always narrower than the measured one, by 0.55 eV on average.", "The remaining notes are on the crystal's structure and ground state.", "The gap in r²SCAN is typically 20 to 30% too narrow, by our tests."], "structure": {"cell": {"a": 7.552, "b": 7.792, "c": 10.916}, "sites": [["Tl", "4c", 0.25, 0.25, 0.25], ["La", "4a", 0, 0, 0], ["La", "4d", 0.25, 0.25, 0.75], ["Sb", "4b", 0, 0, 0.5], ["O", "4e", 0, 0.25, 0.1463], ["O", "4e", 0, 0.25, 0.5554], ["O", "4e", 0, 0.25, 0.8735], ["O", "16j", 0.1938, 0.0214, 0.3779]], "relaxed_in": "r²SCAN", "starting_structure": "a guess, made by putting other elements into another crystal's structure, and relaxing or resizing it with learned potentials"}, "values": {"refractive_index_at_long_wavelengths": 2.06, "electronic_permittivity": 4.24, "refractive_index_at_589_nm": 2.12, "refractive_index_at_589_nm_by_polarisation": {"along a": 2.11, "along b": 2.12, "along c": 2.11}, "birefringence_at_long_wavelengths": 0.012, "birefringence_at_589_nm": 0.014, "abbe_number": 25, "onset_of_direct_absorption_at_1_per_μm_eV": 3.85, "onset_above_band_gap_eV": 1.08, "onset_of_direct_absorption_at_10_per_μm_eV": 4.35, "direct_absorption_at_589_nm_per_μm": 0, "efficiency_of_an_ideal_solar_cell_0.5_μm_thick_by_direct_absorption_percent": 0.2}, "ground_state": {"method": "r²SCAN", "program": "dft", "energy_above_hull_meV_per_atom": 0, "magnetic_order": "none"}, "notes_on_the_results": {"notes": ["Every transition is moved up by 0.84 eV, which makes the least direct gap 2.78 eV, as in HSE06. That is also its band gap.", "The transition across r²SCAN's least direct gap, at Γ, is forbidden or nearly so: its Kane energy 2|p|²/m is under 0.01 eV. The first transition at that point whose mean Kane energy is 1 eV or more lies 1.00 eV higher.", "Direct absorption that is under 1 per μm, but can still matter in a thick piece, begins at the least direct gap of 2.78 eV.", "Some polarisation reaches 1 per μm at 3.79 eV, and at 3.96 eV all of them do, a spread of 0.17 eV. By axis, it is first reached at 3.96 eV along a, 3.79 eV along b and 3.95 eV along c.", "Up to 10 eV, the mean ε₂, smoothed by 0.1 eV, has a peak of 4.6 at 7.3 eV.", "Sunlight (AM1.5G) offers 3.3 mA/cm² above the band gap of 2.78 eV, of which a film 500 nm thick on a mirror, with no reflection at its front, absorbs 0.1. With only the radiative loss of a perfect absorber with that gap, a film's efficiency would be 0.2%."]}, "run_times": {"this_property": ["HSE06 single point with band energies (22 atoms, 3×3×3 k-mesh, bands at 3 k-points): 27 s on 16 vCPUs (Intel Xeon).", "r²SCAN single point with independent-particle optics (22 atoms, 72 k-points, 36-point k-mesh for the optics, 208 bands, k·p interpolation between the k-points): 2.9 min on 4 vCPUs (Intel Xeon).", "r²SCAN single point with independent-particle optics (22 atoms, 72 k-points, 1 k-point for the optics, 80 empty bands): 50 s on 4 vCPUs (Intel Xeon).", "Together these used 22 vCPU-minutes."]}}